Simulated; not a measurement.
{"formula": "CrCo2Zn", "space_group": "P4/mmm", "property": "magnetocrystalline anisotropy and orbital moments", "method": {"name": "r²SCAN with spin–orbit coupling, in the projected form, by second variation, summed by tetrahedra", "program": "dft", "known_error": "On 20 ferromagnetic metals in our tests, given their measured structures and orders, it had the measured easy direction for 16 and the anisotropy constant within a factor of two for 10, but another order can reverse its sign. r²SCAN has no unique form for spins that can tilt. On 60 random magnets with small cells, in the DFT code but with smearing, older PAW data and coarser k-meshes, the spin–orbit part in its multicollinear form, which we trust less, differed from the projected form's by a median of 21%, and had the other sign for 6. In the projected form, second variation came within 10% of self-consistent runs for 56 of the 58 of those that had both."}, "notes": ["The anisotropy is for 0 K, and includes the dipolar energy. We haven't tested the orbital moments against measurements.", "The remaining notes are on the crystal's structure and ground state.", "r²SCAN puts the magnetic metals Cr, Fe and Co too low in energy beside many of their compounds, so one that has been made can seem unstable, most of all where that element is among its competing phases.", "r²SCAN can give a metal moments that are too large, or that the real one lacks, and can choose the wrong order."], "caution": "The crystal's structure or ground state is in some doubt; see the notes after the results.", "values": {"anisotropy_constant_MJ_per_m3": 0.21, "anisotropy_energy_meV_per_magnetic_atom": 0.021, "easy_axis": "c", "hard_axis": "[110]", "direction_is_clear_of_the_k_point_error": true, "orbital_moments_μB": {"spins along c": {"Cr": -0.003, "Co": 0.062}, "spins along [1 −1 0]": {"Cr": -0.004, "Co": 0.057}}}, "structure": {"cell": {"a": 2.755, "c": 6.186}, "sites": [["Cr", "1a", 0, 0, 0], ["Co", "2h", 0.5, 0.5, 0.2397], ["Zn", "1b", 0, 0, 0.5]], "relaxed_in": "r²SCAN", "starting_structure": "a calculated one from the Alexandria database"}, "ground_state": {"method": "r²SCAN", "program": "dft", "energy_above_hull_meV_per_atom": 163, "magnetic_order": "antiferromagnetic", "kind_of_order_is_decided_in_this_method": false}, "notes_on_the_results": {"notes": ["In the calculated order, spins are opposed in half of the Co–Cr pairs at 2.45 Å and in all of the Co–Co pairs at 2.76 Å. The real crystal's pattern can be another.", "Spin–orbit coupling is added to the collinear state by second variation. In r²SCAN the spin moments within atomic spheres are Cr ±1.81, Co ±1.49 μB. The magnetic atoms are taken to be those of Cr and Co.", "The easiest direction is c. Spins along [1 −1 0] cost 0.0209 meV per magnetic atom more, and along [110], the hardest, 0.1193. The barrier between the first two is K = 0.214 MJ/m³, to within about 0.017 from the k-points and how they are summed. The order has less symmetry than the crystal, and these directions are for one of its domains.", "In meV per magnetic atom, the energy along [1 −1 0] less that along c is made of −0.0177 from spin–orbit coupling in second variation with smearing, +0.0004 from removing the smearing and +0.0381 from the dipolar fields between the atoms (without a sample's shape). Half the change in each element's spin–orbit energy is Cr −0.0350, Co +0.0123, Zn +0.0044. That splits what two elements cause together equally between them, and would add up to the first part if second order were exact.", "Orbital moments are means over a site's atoms, projected on orthogonalised (Löwdin) atomic orbitals, in second variation, and positive where parallel to the atom's spin.", "The dipolar part is summed over the spin density of the run without spin–orbit coupling. It leaves out each atom's field on itself, taking an atom to be all the points that lie nearest to it. With touching spheres as the atoms, it would be +0.0372 meV per magnetic atom, in place of +0.0381.", "In its projected form, r²SCAN sees the spin density only along the direction that is being tested, so a tilt of the spins away from that direction has no exchange field.", "The finest k-mesh has 3,456 points. The directions' energies are summed on it by tetrahedra, which have no smearing but converge more slowly with the k-mesh. The density, the spin and orbital moments and the elements' shares have a Gaussian smearing of 0.1 eV. The PAW data and the cutoff, of 561 eV, are the defaults of the DFT code.", "The remaining notes are on the crystal's structure and ground state.", "In its magnetic order, a distortion strains the crystal by up to 0.9%, which is averaged out in the structure that is given."]}, "run_times": {"this_property": ["r²SCAN single point (8 atoms, 432 k-points, spin-polarised): 17 s on 4 vCPUs (Intel Xeon).", "NumPy and SciPy, dipolar sum over the spin density: 2 s on 4 vCPUs (Intel Xeon).", "r²SCAN single point with force-theorem magnetic anisotropy, continued from the converged state (8 atoms, 432 k-points, 3,456-point k-mesh for the non-self-consistent bands, spin-polarised): 4.0 min on 4 vCPUs (Intel Xeon).", "Together these used 17 vCPU-minutes."]}}